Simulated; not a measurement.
{"formula": "Cs2Ac2US6", "space_group": "C2/m", "property": "band gap", "method": {"name": "HSE06, without phonons or spin–orbit coupling", "program": "dft", "known_error": "We have no test on such magnets, and in our tests on four magnetic dioxides of actinides HSE06 missed the measured gap by 0.3 eV on average."}, "notes": ["The least direct gap is taken within one spin.", "HSE06's band edges were sought on its k-mesh, at points where the ground state's bands lie at or near their edges, and where its own levels pointed to a narrower gap. So a place that symmetry doesn't fix is usually taken from those bands, and is only rough.", "Spin–orbit coupling, which is left out, splits a partly filled f shell, and may change this gap markedly.", "Coordinates of k are in the reciprocal axes of the conventional cell.", "The remaining notes are on the crystal's structure and ground state.", "A partly filled 5f shell has several states in r²SCAN, and a calculation can end in one that is up to 0.1 eV per atom above the lowest, with another gap and another ranking of the magnetic orders.", "The ground state's moments on uranium are the spins alone, without the orbital moments that spin–orbit coupling brings. The real moments on uranium, and their order, may be quite different, or they may vanish.", "r²SCAN puts the filled 5f levels of uranium too high and the empty ones too low, so the real gap may be much wider than r²SCAN's.", "r²SCAN+rVV10 can choose the wrong magnetic order, or give one to a crystal that really has none."], "caution": "Some of these results are doubtful; see the notes after them.", "values": {"band_gap_eV": 2.78, "gap_type": "indirect, but nearly direct", "valence_top_at": "near k = (0.33, 1, −0.33)", "conduction_bottom_at": "zone-boundary point k = (0, 1, 0)", "least_direct_gap_eV": 2.79, "least_direct_gap_at": "zone-boundary point k = (0, 1, 0)", "band_gap_with_spin_orbit_eV": null}, "structure": {"cell": {"a": 7.504, "b": 12.841, "c": 8.514, "beta": 107.12}, "sites": [["Cs", "4g", 0, 0.1707, 0], ["Ac", "4h", 0, 0.3342, 0.5], ["U", "2c", 0, 0, 0.5], ["S", "4i", 0.2408, 0, 0.3156], ["S", "8j", 0.2161, 0.1558, 0.6844]], "relaxed_in": "r²SCAN+rVV10", "starting_structure": "a calculated one from the Alexandria database"}, "ground_state": {"method": "r²SCAN+rVV10", "program": "dft", "energy_above_hull_meV_per_atom": 59, "band_gap_eV": 0.84, "band_gap_with_spin_orbit_eV": 0.72, "magnetic_order": "ferromagnetic", "kind_of_order_is_decided_in_this_method": false}, "notes_on_the_results": {"notes": ["Both edges belong to the majority spin.", "HSE06's state is the lower of two that were found with the d or f orbitals filled differently, by 3 meV per atom.", "HSE06 with spin–orbit coupling isn't set up here for magnets. The change that the coupling makes in r²SCAN+rVV10 would leave a gap of 2.66 eV, but what it does to this partly filled shell there needn't hold in HSE06.", "The remaining notes are on the crystal's structure and ground state.", "The magnetic order is undecided, since the lowest states are too close to rank with confidence. The spins lie 7.4 Å or more apart and hardly couple, so they would be paramagnetic at all but the lowest temperatures."]}, "run_times": {"this_property": ["HSE06 single point with band energies, 2 runs (11 atoms, 3×3×3 k-mesh, bands at 8 k-points, spin-polarised): 11 to 26 min each on 32 vCPUs (Intel Xeon).", "PBEsol+U single point, 2 runs (11 atoms, 8 k-points, spin-polarised): 27 to 54 s each on 4 vCPUs (Intel Xeon).", "PBEsol+U search for the lowest filling of the orbitals (11 atoms, 8 k-points, spin-polarised, light settings): 5.5 min on 4 vCPUs (Intel Xeon).", "Together these used 20 vCPU-hours."]}}